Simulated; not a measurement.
{"formula": "La3Nb2N5Se2", "space_group": "I4/mmm", "property": "surface energy and work function", "of": {"face": "(1 0 1)", "termination": "half a plane of La, with N at 0.36 Å beneath it as cut"}, "method": {"name": "r²SCAN on a slab", "program": "dft", "known_error": "In our r²SCAN tests, work functions were 0.2 eV too low on average and up to 0.7 (37 faces of 16 crystals), and five elements' mean surface energies within 21% of measurement; compounds' are untested."}, "notes": ["The surface stress is rough: in our test on one face of a metal, it went from 0.8 to 1.9 N/m with the mesh and the thickness.", "The cut leaves half of one plane on each side, and a face that ends in a whole plane can have very different values.", "The cut breaks 15.9 La–N (2.68 to 2.97 Å), 8.0 La–Se (3.08 Å) and 4.0 Nb–N (2.07 Å) bonds per nm², for the two new faces together.", "The slab is bare and stoichiometric. A learned potential (PET-OMat) chose its cut and starting positions, from which r²SCAN relaxed it, with its middle held. A reconstruction may have been missed, and no other thickness was tried."], "caution": "Some of these results are doubtful; see the notes after them.", "values": {"surface_energy_J_per_m2": 1.07, "work_function_eV": null, "tensile_surface_stress_averaged_over_directions_N_per_m": 0.9, "outer_atoms_move_out_from_slab_middle_A": {"La": -0.47}}, "structure": {"cell": {"a": 4.118, "c": 24.051}, "sites": [["La", "2a", 0, 0, 0], ["La", "4e", 0, 0, 0.1608], ["Nb", "4e", 0, 0, 0.419], ["N", "2b", 0, 0, 0.5], ["N", "8g", 0, 0.5, 0.0891], ["Se", "4e", 0, 0, 0.2979]], "relaxed_in": "r²SCAN", "starting_structure": "a calculated one from the Alexandria database", "slab": {"atoms": 72, "thickness_A": 12.2, "surface_cell": {"a": 8.24, "b": 12.37, "gamma": 99.6}}}, "ground_state": {"method": "r²SCAN", "program": "dft", "energy_above_hull_meV_per_atom": 0, "magnetic_order": "none"}, "notes_on_the_results": {"notes": ["The crystal has next to no gap, but the slab has one of 0.91 eV, and its Fermi level is taken at the middle of that. So its levels are unreliable, and aren't given as values.", "Relaxed in a learned potential, the crystal itself gains a little by distorting, which may have lowered this surface energy by up to 0.08 J/m².", "Another cut of this face gives 1.16 J/m², as the mean of its two sides.", "The remaining notes are on the crystal's structure and ground state.", "In r²SCAN, a gap as narrow as this crystal's is often half the real one, or less."]}, "run_times": {"this_property": ["The learned potential PET-OMat, first guess at the structure, which DFT may not use (12 atoms): 14 s on 4 vCPUs (AMD EPYC).", "The learned potential PET-OMat, screening and relaxations of candidate slabs, 4 runs (at most 112 atoms): from 83 s (1 face) to 6.3 min (12 faces) on 16 vCPUs (AMD EPYC), summing to 14 min.", "r²SCAN relaxation in a fixed cell, 5 runs (cell with vacuum, 7 steps): from 78 s to 3.1 min (both of those: 36 atoms, 27 k-points) on 16 vCPUs, summing to 10 min.", "r²SCAN single point, 10 runs: from 36 s (12 atoms, 1,150 k-points) to 3.1 min (36 atoms, 56 k-points, cell with vacuum) on 16 vCPUs, summing to 15 min.", "r²SCAN single point with band energies, 5 runs (cell with vacuum): from 1.8 min (48 atoms, 50 k-points, bands at 18 k-points) to 3.2 min (72 atoms, 28 k-points, bands at 17 k-points) on 16 vCPUs, summing to 12 min.", "Together these used 14 vCPU-hours.", "These runs were for 5 cuts of its faces together."]}}